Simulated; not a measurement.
{"material": "amorphous SiO₂/largely crystalline HfO₂ with an oxide layer of 50% Ag and 50% Y, at 10.9×10¹⁴ cations/cm²", "family": "thinner and thicker dipole layers between amorphous silica and largely crystalline hafnia", "design": {"dopant": "Ag", "codopant": "Y", "share": 50, "cations": 12}, "added_cations_1e14_per_cm2": {"Ag": 5.44, "Y": 5.44}, "method": "Learned potentials made this structure. NEP89 quenched the two films, and PET-MAD relaxed them, and then, with every mass set to 25 u, melted the middle of the stack at 5000 K, held it at 3200 K for 4.5 ps, cooled it to 1400 K in 9 ps and then to 100 K, and relaxed it. r²SCAN at 500 eV (PAW, Γ point, dipole correction) then relaxed it for up to 12 steps, towards 0.12 eV/Å. Atoms tagged 0 stayed where the potentials put them, and those tagged 2 moved as one body. The undoped stacks' and crystalline oxides' values were calculated beforehand in the DFT code, with the same PAW files. A threshold shift is the vacuum step of a blank, which is the same stack with a layer of HfO₂, less this stack's. The blank's layer has as many cations as this one. What HSE06 adds to the blank is taken from a blank with eight. No cell was tested for whether bonds still join the silica to the hafnia.", "check_against_measurements": "At this dose the method failed its check. With La, Al and Y, mean shifts from the blank were 0.37 V off, where predicting no shift gives 0.29, though the three came out in the measured order. From the stack with no layer, which wasn't the check's zero, they were 0.20 V off. The measured values were interpolated or scaled from other doses, and the other elements and quantities are unchecked at this one. No measured shift was compared for Ag. Measured with Y alone, in other stacks: −0.14 V for 0.1 nm of its oxide, and −0.22 V for 0.7 nm (Zheng et al., IEEE Transactions on Electron Devices, 2022).", "limits": "There is no silicon channel, gate metal or fixed charge, and the layer was put at the interface by hand. The potentials have no explicit long-range electrostatics. PET-MAD's energies favour large dipoles more than r²SCAN's do, so it probably exaggerates differences between layers. The slab's free faces can set its gap. The melt's height is fixed by an assumed volume for each oxide, which the added thickness mostly repeats.", "note": "This is one small glass. Its step scatters from glass to glass by 0.6 to 1.2 V, depending on the layer, so only the mean of many is a prediction. A state's shares are as the DFT code divides it among the atoms, and another division would give other shares.", "zero_of_the_shifts": "The blank only adds HfO₂ to HfO₂, which should shift nothing, yet its vacuum step lies 0.41 ± 0.05 V from that of the stack with no layer, for an unknown cause. So the zero of these shifts is unsure by about that much, and those from the blank were mostly more negative than the measured ones.", "threshold_shift_of_all_cells_V": {"mean": -1.019, "standard_error": 0.088, "cells": 117, "mean_from_the_stack_with_no_layer": -0.579}, "left_out_of_the_mean_because": "the gap was under 0.2 eV", "r2SCAN": {"vacuum_step_hafnia_less_silica_eV": -0.856, "slab_gap_eV": 0.009, "highest_filled_state_shares": {"O": 0.53, "Si": 0.03, "Hf": 0.03, "Y": 0.0, "Ag": 0.4}, "lowest_empty_state_shares": {"O": 0.42, "Si": 0.1, "Hf": 0.01, "Y": 0.0, "Ag": 0.46}, "threshold_shift_V": -0.893, "largest_force_left_eV_per_angstrom": 0.651, "dopants": {"Ag": {"effective_coordination_number": 2.34, "oxygen_bond_angstrom": 2.187, "share_of_its_oxygens_on_Si": 0.67, "share_of_its_oxygens_on_Hf": 0.42}, "Y": {"effective_coordination_number": 5.55, "oxygen_bond_angstrom": 2.274, "share_of_its_oxygens_on_Si": 0.47, "share_of_its_oxygens_on_Hf": 0.67}}, "Si_O_Si_bridges": 40, "oxygens_on_one_Si": 16, "O_O_bonds": 0}, "structure_from_the_learned_potentials": {"cell_angstrom": [10.5, 10.5, 30.0], "elements": "O Si O O O Si Si Si Si O O Si O O O O Si O O O O O O Si O Si O O O O O Si O O O O Si O O Si O O Si O Si Si O O O Si Si Si Si O Si Si O Si O O O Si Si O O O O O O O O O O Hf O O O Hf Hf Hf O O O Hf O O O O Hf Hf Hf Hf O Hf Hf O O O O O Hf Hf O O O Hf Hf Hf O O O O O O O Hf O O O O O O O Hf O O Hf Hf Hf O O Hf O O O O Hf O O O O O O Hf Y O O Y O O Ag Y Ag O Y O O Y O Ag O O Ag Ag Y O Ag O", "tags": "100111011111110000011000110101110111101010111000010100011101000001110001222211122121211111112122112221212221222211121112211212122111221122112212111111111111111111111111", "positions_angstrom": [[4.799, 6.379, 9.643], [4.524, 10.298, 5.834], [1.972, 4.996, 6.38], [3.303, 0.036, 9.814], [4.426, 4.228, 11.108], [2.789, 1.376, 13.642], [3.104, 3.962, 6.951], [8.645, 6.811, 14.332], [5.47, 7.569, 10.556], [0.828, 8.492, 10.398], [9.949, 7.751, 14.569], [1.985, 5.843, 12.253], [4.674, 7.393, 15.173], [5.086, 1.615, 10.805], [4.598, 0.019, 7.472], [3.506, 0.895, 5.171], [0.924, 6.164, 6.846], [7.426, 4.479, 6.228], [9.435, 8.549, 8.544], [2.096, 7.12, 17.504], [7.368, 5.143, 10.713], [1.912, 10.171, 6.776], [0.801, 6.593, 8.415], [9.848, 1.529, 6.179], [2.147, 7.355, 12.819], [6.473, 2.107, 11.521], [3.828, 8.836, 5.61], [4.732, 9.989, 12.203], [4.62, 3.964, 6.283], [3.364, 0.152, 14.56], [2.351, 5.694, 10.655], [10.447, 7.574, 9.427], [3.237, 8.404, 8.129], [4.894, 7.398, 12.024], [3.841, 2.649, 13.599], [2.637, 0.965, 12.037], [4.674, 5.766, 15.403], [7.57, 10.186, 7.428], [7.378, 0.954, 12.191], [2.565, 8.672, 6.654], [8.41, 6.447, 12.768], [9.697, 3.078, 6.585], [4.008, 0.508, 11.24], [6.068, 3.204, 12.658], [4.519, 4.018, 12.816], [2.15, 1.126, 6.054], [9.974, 0.565, 7.492], [9.91, 5.659, 6.462], [6.497, 2.114, 6.815], [3.734, 5.171, 9.936], [7.138, 0.727, 6.244], [8.133, 6.478, 11.176], [8.919, 4.444, 6.933], [8.658, 4.427, 8.552], [4.135, 9.626, 8.757], [7.349, 4.121, 9.485], [5.287, 8.93, 9.628], [2.278, 5.521, 17.235], [6.092, 4.233, 8.43], [3.153, 5.261, 15.822], [2.488, 2.455, 6.95], [8.942, 10.105, 8.31], [6.124, 3.7, 6.886], [1.508, 7.546, 6.172], [8.492, 1.073, 5.399], [7.338, 2.685, 10.23], [7.115, 7.656, 10.729], [9.514, 6.627, 10.366], [3.309, 4.565, 8.416], [6.03, 0.002, 5.298], [0.724, 1.404, 5.322], [1.397, 1.922, 14.183], [3.548, 2.718, 23.011], [5.298, 3.834, 23.292], [0.051, 5.244, 22.81], [5.291, 5.205, 24.761], [3.79, 8.315, 20.023], [7.179, 0.218, 20.752], [8.433, 8.033, 19.462], [7.051, 1.251, 24.402], [7.049, 10.494, 22.82], [8.95, 1.309, 20.944], [1.797, 10.455, 24.774], [9.363, 4.385, 16.853], [7.046, 7.968, 23.003], [8.716, 9.272, 21.154], [1.65, 9.215, 21.147], [10.417, 8.897, 19.011], [2.005, 8.113, 19.294], [3.45, 10.437, 20.518], [0.146, 5.192, 20.713], [6.485, 7.69, 16.486], [3.536, 5.245, 22.81], [8.763, 2.737, 19.495], [8.802, 3.833, 23.295], [8.795, 5.208, 24.762], [1.735, 1.152, 20.83], [9.038, 6.472, 20.539], [8.804, 10.455, 24.772], [5.299, 10.456, 24.775], [5.296, 9.086, 23.302], [7.157, 5.383, 20.633], [3.545, 10.494, 22.818], [5.945, 9.57, 16.762], [0.051, 2.718, 23.013], [3.542, 6.496, 24.396], [1.799, 3.835, 23.299], [0.106, 0.047, 20.568], [0.05, 10.496, 22.814], [0.044, 7.97, 23.006], [5.302, 2.398, 24.822], [1.791, 7.648, 24.825], [5.466, 4.24, 20.896], [8.304, 7.6, 17.439], [3.958, 1.721, 19.428], [3.55, 1.249, 24.402], [3.003, 4.591, 18.354], [8.771, 3.991, 21.173], [1.919, 2.152, 17.121], [1.801, 2.398, 24.829], [5.296, 7.646, 24.824], [10.233, 4.152, 18.886], [6.886, 1.729, 19.35], [7.043, 6.498, 24.391], [8.546, 2.497, 17.405], [7.041, 5.244, 22.806], [7.137, 0.61, 17.424], [8.796, 9.086, 23.298], [0.05, 1.247, 24.402], [10.413, 1.395, 18.854], [1.094, 10.238, 16.332], [0.042, 1.397, 16.73], [7.052, 2.719, 23.008], [8.792, 7.648, 24.823], [7.465, 9.816, 18.972], [5.21, 4.875, 14.16], [1.794, 9.086, 23.299], [3.544, 7.969, 23.012], [1.586, 3.889, 21.17], [0.792, 5.104, 16.632], [1.795, 5.206, 24.772], [8.8, 2.399, 24.829], [1.444, 6.505, 20.256], [0.044, 6.5, 24.396], [3.291, 0.514, 16.852], [5.689, 5.753, 16.692], [7.422, 4.341, 18.911], [1.39, 4.053, 14.53], [5.36, 10.028, 21.142], [10.112, 3.094, 15.611], [0.853, 0.173, 10.244], [1.922, 2.72, 19.317], [4.135, 6.295, 20.819], [8.637, 5.563, 15.386], [5.288, 3.342, 18.752], [7.367, 7.805, 14.716], [8.895, 0.006, 16.527], [3.802, 8.518, 13.472], [6.673, 7.092, 19.772], [7.004, 9.474, 13.126], [3.068, 4.894, 13.063], [0.636, 5.177, 12.839], [8.607, 0.318, 10.536], [0.127, 8.377, 12.503], [10.203, 8.671, 16.575], [5.547, 1.84, 16.933], [6.054, 2.539, 14.924], [2.608, 10.046, 18.654]]}, "structure_after_r2SCAN": {"cell_angstrom": [10.5, 10.5, 30.0], "elements": "O Si O O O Si Si Si Si O O Si O O O O Si O O O O O O Si O Si O O O O O Si O O O O Si O O Si O O Si O Si Si O O O Si Si Si Si O Si Si O Si O O O Si Si O O O O O O O O O O Hf O O O Hf Hf Hf O O O Hf O O O O Hf Hf Hf Hf O Hf Hf O O O O O Hf Hf O O O Hf Hf Hf O O O O O O O Hf O O O O O O O Hf O O Hf Hf Hf O O Hf O O O O Hf O O O O O O Hf Y O O Y O O Ag Y Ag O Y O O Y O Ag O O Ag Ag Y O Ag O", "tags": "100111011111110000011000110101110111101010111000010100011101000001110001222211122121211111112122112221212221222211121112211212122111221122112212111111111111111111111111", "positions_angstrom": [[4.836, 6.452, 9.537], [4.524, 10.298, 5.834], [1.972, 4.996, 6.38], [3.213, 0.048, 9.72], [4.342, 4.328, 11.014], [2.591, 1.57, 13.423], [3.104, 3.962, 6.951], [8.451, 7.208, 14.118], [5.528, 7.628, 10.443], [0.899, 8.558, 10.267], [9.837, 8.078, 14.189], [2.045, 6.184, 12.124], [4.817, 7.482, 15.114], [5.011, 1.693, 10.565], [4.598, 0.019, 7.472], [3.506, 0.895, 5.171], [0.924, 6.164, 6.846], [7.426, 4.479, 6.228], [9.435, 8.549, 8.544], [1.946, 7.686, 16.951], [7.384, 5.15, 10.7], [1.912, 10.171, 6.776], [0.801, 6.593, 8.415], [9.848, 1.529, 6.179], [2.162, 7.725, 12.659], [6.35, 2.149, 11.369], [3.828, 8.836, 5.61], [4.623, 10.178, 12.088], [4.62, 3.964, 6.283], [3.304, 0.424, 14.326], [2.392, 5.967, 10.536], [10.468, 7.585, 9.39], [3.237, 8.404, 8.129], [5.02, 7.508, 11.94], [3.46, 3.001, 13.455], [2.531, 1.217, 11.809], [4.682, 5.867, 15.27], [7.57, 10.186, 7.428], [7.247, 1.023, 12.092], [2.565, 8.672, 6.654], [8.225, 6.688, 12.617], [9.697, 3.078, 6.585], [3.902, 0.642, 11.084], [5.871, 3.211, 12.509], [4.432, 4.224, 12.702], [2.15, 1.126, 6.054], [9.974, 0.565, 7.492], [9.91, 5.659, 6.462], [6.497, 2.114, 6.815], [3.721, 5.3, 9.848], [7.138, 0.727, 6.244], [8.117, 6.542, 11.038], [8.919, 4.444, 6.933], [8.658, 4.427, 8.552], [4.135, 9.626, 8.757], [7.35, 4.14, 9.462], [5.318, 9.032, 9.62], [2.113, 6.063, 16.831], [6.092, 4.233, 8.43], [3.072, 5.573, 15.552], [2.488, 2.455, 6.95], [8.942, 10.105, 8.31], [6.124, 3.7, 6.886], [1.508, 7.546, 6.172], [8.492, 1.073, 5.399], [7.341, 2.691, 10.175], [7.166, 7.664, 10.397], [9.568, 6.654, 10.358], [3.309, 4.565, 8.416], [6.03, 0.002, 5.298], [0.724, 1.404, 5.322], [1.157, 2.009, 13.978], [3.363, 3.245, 22.494], [5.114, 4.362, 22.776], [-0.133, 5.772, 22.294], [5.107, 5.733, 24.245], [3.613, 8.258, 19.705], [7.024, 0.643, 20.24], [8.57, 8.5, 19.004], [6.866, 1.779, 23.885], [6.864, 11.022, 22.303], [8.765, 1.785, 20.459], [1.612, 10.983, 24.257], [9.277, 4.77, 16.425], [6.861, 8.496, 22.486], [8.602, 9.765, 20.682], [1.587, 9.79, 20.609], [10.353, 9.52, 18.563], [1.913, 8.606, 18.836], [3.294, 11.159, 20.08], [-0.144, 5.643, 20.238], [6.466, 7.808, 16.596], [3.352, 5.773, 22.294], [8.596, 3.136, 18.985], [8.617, 4.361, 22.778], [8.61, 5.736, 24.246], [1.561, 1.76, 20.33], [8.701, 6.988, 20.285], [8.619, 10.983, 24.255], [5.114, 10.984, 24.258], [5.111, 9.614, 22.786], [6.985, 5.869, 20.048], [3.36, 11.021, 22.302], [5.972, 9.724, 16.495], [-0.134, 3.246, 22.496], [3.357, 7.024, 23.879], [1.614, 4.363, 22.782], [-0.043, 0.592, 20.085], [-0.135, 11.023, 22.298], [-0.14, 8.497, 22.489], [5.117, 2.926, 24.305], [1.606, 8.176, 24.309], [5.29, 4.683, 20.353], [8.531, 7.926, 17.052], [3.744, 2.305, 18.896], [3.365, 1.776, 23.885], [2.784, 5.247, 18.066], [8.538, 4.474, 20.645], [1.812, 2.716, 16.608], [1.616, 2.926, 24.312], [5.112, 8.173, 24.307], [10.059, 4.573, 18.444], [6.724, 2.107, 18.826], [6.859, 7.026, 23.874], [8.428, 2.873, 16.908], [6.856, 5.772, 22.29], [7.073, 0.866, 16.935], [8.612, 9.614, 22.782], [-0.134, 1.775, 23.886], [10.306, 1.871, 18.357], [1.096, 10.663, 16.111], [-0.05, 1.798, 16.193], [6.868, 3.247, 22.492], [8.607, 8.176, 24.306], [7.497, 10.203, 18.522], [5.23, 4.905, 14.082], [1.61, 9.614, 22.782], [3.359, 8.497, 22.495], [1.44, 4.524, 20.661], [0.671, 5.568, 16.229], [1.61, 5.734, 24.256], [8.615, 2.926, 24.312], [0.797, 7.108, 19.473], [-0.14, 7.028, 23.879], [3.215, 1.024, 16.505], [5.542, 5.694, 16.642], [7.299, 4.737, 18.434], [1.46, 4.245, 14.307], [5.165, 10.459, 20.556], [10.022, 3.541, 15.134], [0.786, 0.261, 10.281], [1.724, 3.339, 18.802], [3.894, 6.312, 20.162], [8.356, 5.957, 15.148], [5.234, 3.8, 18.118], [7.282, 8.207, 14.639], [8.852, 0.382, 16.003], [3.965, 8.657, 13.393], [6.65, 7.482, 18.737], [7.06, 10.053, 13.578], [3.203, 5.371, 12.946], [0.722, 5.468, 12.682], [8.581, 0.248, 10.593], [0.099, 8.6, 12.243], [10.241, 9.047, 16.131], [5.423, 2.061, 16.502], [6.055, 2.463, 14.538], [2.887, 10.355, 18.279]]}, "run_times": ["melt and quench of 2 cells with the learned potential PET-MAD, 64 runs (168 atoms): 2,908 to 5,626 s each on 4 vCPUs (AMD EPYC, Intel Xeon).", "r²SCAN relaxation, 120 runs (168 atoms): 112 to 866 s each on 16 vCPUs (AMD EPYC, Intel Xeon).", "HSE06 single point, 4 runs (168 atoms): 666 to 1,757 s each on 16 vCPUs (AMD EPYC, Intel Xeon)."]}